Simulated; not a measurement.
{"formula": "SrCu", "space_group": "Pnma", "property": "plasma frequency and Fermi velocity", "method": {"name": "r²SCAN", "program": "The DFT code and BoltzTraP2 26.3.1", "known_error": "In our tests on 28 metals, its plasma frequencies missed the measured ones by 13% in the median and were mostly too high, most of all in the magnets Fe and FeSn, at 1.7 and 2.6 times the measured."}, "notes": ["BoltzTraP2 interpolated the bands from 400 irreducible k-points. The sums over the Fermi surface are at 300 K, without spin–orbit coupling. The plasma frequency is Drude's, unscreened. All electrons are taken to have one mean free path λ, which isn't calculated. Correlations that make electrons heavier are left out."], "caution": "The crystal's structure or ground state is in some doubt; see the notes after the results.", "structure": {"cell": {"a": 8.268, "b": 4.383, "c": 6.241}, "sites": [["Sr", "4c", 0.1812, 0.25, 0.1306], ["Cu", "4c", 0.0257, 0.25, 0.587]], "relaxed_in": "r²SCAN", "starting_structure": "a calculated one from the Alexandria database"}, "values": {"plasma_frequency_eV": 3.77, "rms_fermi_velocity_1e5_m_per_s": 5.36, "resistivity_times_mean_free_path_1e-16_ohm_m2": 19.6, "lowest_plasma_frequency_eV": 3.18, "highest_plasma_frequency_eV": 4.18, "resistivity_times_mean_free_path_along_best_axis_1e-16_ohm_m2": 16.0, "resistivity_times_mean_free_path_along_worst_axis_1e-16_ohm_m2": 26.5}, "ground_state": {"method": "r²SCAN", "program": "dft", "energy_above_hull_meV_per_atom": 40, "magnetic_order": "none"}, "notes_on_the_results": {"notes": ["The plasma frequency is 4.18 eV along b, 3.87 along a and 3.18 along c, with a root mean square of 3.77. On their own k-mesh, these sums have 0.53 states per eV and atom at the Fermi level.", "The resistivity times λ is 16.0 × 10⁻¹⁶ Ω m² along b, 18.8 along a and 26.5 along c, with a harmonic mean of 19.6.", "The remaining notes are on the crystal's structure and ground state.", "The crystal lies 40 meV per atom above another structure of this formula, one from the Materials Project in space group P6_3/mmc."]}, "run_times": {"this_property": ["r²SCAN single point with band energies (8 atoms, 200 k-points, bands at 69 k-points): 11 s on 4 vCPUs (AMD EPYC).", "r²SCAN single point with band energies, 4 runs (8 atoms, 200 k-points): from 10 s (bands at 168 k-points) to 14 s (bands at 320 k-points) on 16 vCPUs (Intel Xeon), summing to 49 s.", "BoltzTraP2, band interpolation and Boltzmann transport, 3 runs (8 atoms, 4 bands): from 3 s (69 irreducible k-points) to 4 s (400 irreducible k-points) on 4 vCPUs (AMD EPYC), summing to 10 s.", "Together these used 14 vCPU-minutes."]}}